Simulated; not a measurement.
{"formula": "ScMn6P4", "space_group": "P-6m2", "property": "Bader charges", "method": {"name": "r²SCAN, with Bader's analysis of the density", "program": "our DFT code", "known_error": "In our tests on over 100 crystals, our DFT code's and VASP's mean charges of an element differed by 0.01 e in the median, and by about 0.3 e at most, in perchlorates, where our DFT code's match a calculation with all the electrons."}, "notes": ["Sites are numbered by element in the order of the structure's list, and are given only where an element's atoms differ by 0.05 e or more.", "A range is over the atoms of one site, which the magnetic order or its distortion makes unlike.", "A Bader charge is not an oxidation state: in a salt it's usually smaller, and in an alloy it also counts how the atoms share the space.", "Our own script averages the atoms' charges, and gives any maximum of the density on a bond between two like atoms of a non-metal or metalloid to those atoms.", "Electrons between the atoms, as in an electride, count as an atom's unless the density has a maximum there.", "The remaining notes are on the crystal's structure and ground state.", "r²SCAN can give a metal moments that are too large, or that the real one lacks, and can choose the wrong order."], "caution": "The crystal's structure or ground state is in some doubt; see the notes after the results.", "values": {"mean_charges_e": {"Sc": 1.61, "Mn": 0.58, "P": -1.27}, "charges_of_unlike_sites_e": {"Mn1": 0.69, "Mn2": 0.46, "P1": -1.3, "P2": {"from": -1.28, "to": -1.2}}, "mean_basin_volumes_Å3": {"Sc": 10.4, "Mn": 10.7, "P": 17.1}}, "structure": {"cell": {"a": 6.955, "c": 3.415}, "sites": [["Sc", "1a", 0, 0, 0], ["Mn", "3j", 0.5341, 0.4659, 0], ["Mn", "3k", 0.203, 0.797, 0.5], ["P", "1c", "1/3", "2/3", 0], ["P", "3k", 0.8215, 0.1785, 0.5]], "relaxed_in": "r²SCAN", "starting_structure": "a calculated one, made by putting other elements into a structure from the Materials Project or the Crystallography Open Database and relaxing it with the learned potential PET-OMat"}, "ground_state": {"method": "r²SCAN", "program": "our DFT code", "energy_above_hull_meV_per_atom": 24, "magnetic_order": "antiferromagnetic"}, "notes_on_the_results": {"notes": ["The remaining notes are on the crystal's structure and ground state.", "A non-collinear magnetic order, of which none was calculated, is likely to be lower.", "In its magnetic order, a distortion strains the crystal by up to 0.3% and shifts atoms by up to 0.03 Å, which is averaged out in the structure that is given."]}, "run_times": {"this_property": ["Our DFT code, r²SCAN single point with Bader charges (22 atoms, 360 k-points, spin-polarised): 2.9 min on 16 vCPUs (AMD EPYC)."]}}